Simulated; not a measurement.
{"material": "amorphous Ti₇₃Hf₂₇ oxide", "nominal_atomic_percent": {"Hf": 9.0, "O": 66.67, "Ti": 24.33}, "how_its_cells_were_made": "The learned potential PET-MAD-S 1.6 cooled 6 melts of about 100 atoms (starting temperature 3500 to 4000 K) at 77 to 88 K/ps, with its pressure corrected to DFT's, to 45% of their starting temperature, and then to 300 K in a few ps. VASP, in r²SCAN+rVV10 without spin, then relaxed each glass's atoms and volume at 0 K. Springs kept the hot anions from pairing. So fast a quench leaves more disorder than a real glass has, and the composition may really crystallise or unmix.", "cell": "Number 6 of 6. One cell's values scatter about the glass's.", "atoms_in_the_cell": {"Hf": 9, "O": 66, "Ti": 24}, "structure": {"method": "A learned potential's quench, last relaxed in r²SCAN+rVV10 by our DFT code.", "cubic_cell_side_angstrom": 10.438, "positions_angstrom": {"Hf": [[2.86, 3.86, 5.36], [2.94, 8.75, 6.65], [6.03, 5.49, 10.01], [8.98, 1.11, 9.81], [5.61, 2.17, 4.1], [0.77, 6.16, 6.13], [4.9, 5.27, 3.17], [3.01, 5.97, 8.67], [6.4, 9.66, 6.57]], "O": [[6.66, 7.53, 0.01], [2.35, 5.07, 7.0], [6.69, 7.74, 7.28], [4.77, 1.94, 8.8], [8.78, 9.92, 0.48], [0.95, 9.06, 9.96], [3.23, 5.46, 2.0], [7.04, 6.09, 5.44], [4.69, 2.81, 6.22], [4.36, 5.58, 5.13], [9.46, 0.52, 7.98], [8.61, 7.92, 2.6], [10.12, 1.6, 5.6], [7.08, 9.64, 8.74], [6.52, 3.61, 9.41], [1.57, 10.22, 4.07], [4.74, 10.08, 7.72], [0.3, 1.66, 2.61], [7.5, 4.98, 0.93], [6.48, 2.0, 2.33], [5.85, 0.37, 4.98], [6.14, 9.35, 2.14], [3.22, 0.27, 6.01], [1.6, 6.33, 10.24], [10.34, 5.73, 8.15], [7.39, 3.8, 6.73], [9.13, 2.92, 8.29], [1.63, 7.48, 7.81], [4.68, 9.58, 0.03], [8.56, 0.19, 3.27], [1.01, 9.8, 6.58], [3.86, 8.35, 2.84], [9.19, 3.43, 3.32], [6.89, 1.29, 10.3], [6.93, 8.62, 4.53], [6.41, 4.12, 3.88], [3.0, 1.75, 1.04], [9.66, 7.73, 5.59], [9.48, 4.9, 5.99], [5.16, 5.16, 7.88], [4.19, 0.63, 3.3], [6.81, 1.39, 7.41], [1.08, 7.34, 2.49], [5.81, 6.72, 2.2], [1.43, 5.02, 4.63], [2.07, 7.75, 5.11], [2.06, 9.95, 1.75], [3.25, 4.17, 9.7], [7.77, 2.28, 4.93], [4.33, 6.7, 10.25], [5.22, 4.1, 1.15], [4.08, 7.32, 7.57], [2.53, 0.44, 8.77], [0.44, 1.4, 10.43], [9.39, 8.28, 8.2], [8.3, 10.24, 6.02], [4.02, 3.4, 3.55], [4.74, 8.47, 5.5], [1.56, 3.82, 1.5], [8.78, 2.75, 0.69], [2.06, 2.22, 4.3], [7.66, 5.88, 8.69], [8.51, 5.76, 3.52], [2.13, 2.39, 6.8], [9.24, 7.15, 10.43], [10.09, 5.19, 1.55]], "Ti": [[8.47, 1.82, 6.8], [5.39, 6.47, 6.46], [5.02, 7.99, 1.06], [5.88, 3.17, 7.68], [8.02, 4.36, 4.74], [8.62, 6.24, 1.58], [6.87, 2.91, 0.84], [9.34, 1.65, 3.93], [3.51, 1.33, 7.57], [7.99, 9.52, 2.02], [7.71, 7.83, 8.94], [5.6, 0.21, 9.37], [2.08, 8.56, 3.33], [8.88, 4.71, 7.82], [0.31, 7.5, 9.38], [9.72, 9.42, 6.8], [1.48, 5.81, 1.57], [2.5, 1.06, 2.78], [10.25, 3.19, 1.75], [3.36, 3.58, 0.9], [1.76, 0.21, 10.44], [5.24, 9.4, 3.83], [1.52, 1.02, 5.6], [8.19, 7.33, 4.51]]}}, "density": {"method": "The volume that VASP's r²SCAN+rVV10 gave after the learned potential's quench.", "known_error": "It was 4% from the measured density (root mean square) in 45 oxide glasses and dense films.", "g_per_cm3": 5.56}, "thermal_conductivity": {"method": "Calculated by the harmonic theory of Allen and Feldman, in r²SCAN+rVV10 without spin, by our plane-wave PAW DFT code. That relaxed the cell's atoms again at its volume, to 0.003 eV/Å, and found its force constants by perturbation theory, at 500 eV and Γ. They were interpolated to 4×4×4 wavevectors, with the long-ranged forces of the Born charges. A mode's diffusivity sums its couplings to the others by the heat flux, and we gave that sum's delta function a Gaussian's standard deviation of 1.2 meV, which is four spacings of the lower half of the modes. The modes have Bose–Einstein statistics, and the structure is frozen at every temperature. Anharmonicity, the long free paths of sound waves, any electrons' heat and a film's interfaces are left out.", "known_error": "It usually reads low, and it failed its check on films. For about 55 bulk oxide glasses at room temperature, it gave a median 0.8 of the measured value, and 0.65 to 1.1 for eight in ten. About a quarter of those were measured as diffusivities, which we multiplied by our own heat capacities. For 19 oxide and nitride films the median was 0.8 too, but that range was 0.5 to 1.6, and it predicted the changes between one laboratory's films no better than assuming none. In–Zn and In–Ga–Zn oxides read 0.45 to 0.75, and no oxide of Hf or Zr could be checked. Other temperatures are nearly unchecked, and the cold values can be much lower still, as Si₃N₄'s was at 100 K.", "at_300_k_w_per_m_k": 1.02, "along_x_y_and_z_at_300_k_w_per_m_k": [0.974, 1.04, 1.05], "by_temperature_w_per_m_k": {"100 K": 0.432, "150 K": 0.649, "200 K": 0.813, "250 K": 0.933, "300 K": 1.02, "400 K": 1.13, "500 K": 1.19, "600 K": 1.23}}, "dielectric_response": {"method": "Perturbation theory in r²SCAN+rVV10 by our DFT code, on a shifted 2×2×2 mesh, with the ions' part from the harmonic modes at Γ. One soft mode can dominate that part in a cell.", "known_error": "These weren't themselves checked against measurements. In 356 oxide cells both constants were a median 2% above those of a method in VASP, whose static constant erred by about 25% against measured oxides. That one was 1.6 to 1.8 times too high for five of nine films with much La or Zr, and only 0.4 to 0.6 of the four highest measured constants, those of Nb₂O₅, SrTa₂O₆, LaLuO₃ and a bismuth borate.", "electronic_dielectric_constant": 5.33, "static_dielectric_constant": 30.0, "mean_born_charges_e": {"Hf": 5.33, "O": -2.65, "Ti": 5.28}}, "run_times": ["r²SCAN+rVV10 relaxation, perturbation theory with a field and Allen–Feldman sums in our DFT code (99 atoms): 622 s on 16 vCPUs (AMD EPYC)."]}